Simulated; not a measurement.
{"formula": "Sr(XeF2)3(PF6)2", "space_group": "C2/m", "property": "Bader charges", "method": {"name": "r²SCAN+rVV10, with Bader's analysis of the density", "program": "our DFT code", "known_error": "In our tests on over 100 crystals, our DFT code's and VASP's mean charges of an element differed by 0.01 e in the median, and by about 0.3 e at most, in perchlorates, where our DFT code's match a calculation with all the electrons."}, "notes": ["Sites are numbered by element in the order of the structure's list, and are given only where an element's atoms differ by 0.05 e or more.", "A Bader charge is not an oxidation state: in a salt it's usually smaller, and in an alloy it also counts how the atoms share the space.", "Our own script averages the atoms' charges, and gives any maximum of the density on a bond between two like atoms of a non-metal or metalloid to those atoms.", "The values leave out spin–orbit coupling.", "The remaining notes are on the crystal's structure and ground state.", "The gap of a halide in r²SCAN+rVV10 is typically 25 to 35% too narrow, by our tests.", "With spin–orbit coupling a gap in r²SCAN+rVV10 is usually too narrow, so it needn't be nearer the real one than the gap without."], "caution": "The crystal's structure or ground state is in some doubt; see the notes after the results.", "structure": {"cell": {"a": 12.171, "b": 11.883, "c": 10.512, "beta": 99.41}, "sites": [["Sr", "4i", 0.2153, 0, 0.7217], ["P", "4e", 0.25, 0.25, 0], ["P", "4i", 0.2958, 0, 0.4048], ["Xe", "2a", 0, 0, 0], ["Xe", "2b", 0, 0.5, 0], ["Xe", "8j", 0.0551, 0.2381, 0.3324], ["F", "4i", 0.0357, 0, 0.8192], ["F", "4i", 0.1826, 0, 0.4769], ["F", "4i", 0.2147, 0, 0.2686], ["F", "4i", 0.3694, 0, 0.55], ["F", "4i", 0.4047, 0, 0.3396], ["F", "4i", 0.4183, 0, 0.8182], ["F", "8j", 0.08, 0.1508, 0.6335], ["F", "8j", 0.132, 0.2389, 0.0496], ["F", "8j", 0.1888, 0.3088, 0.8713], ["F", "8j", 0.1917, 0.32, 0.304], ["F", "8j", 0.2049, 0.3648, 0.5908], ["F", "8j", 0.2304, 0.1252, 0.9301]], "relaxed_in": "r²SCAN+rVV10", "starting_structure": "a measured one from the Crystallography Open Database"}, "values": {"mean_charges_e": {"Sr": 1.77, "P": 3.99, "Xe": 1.3, "F": -0.76}, "charges_of_unlike_sites_e": {"F1": -0.63, "F2": -0.83, "F3": -0.82, "F4": -0.82, "F5": -0.82, "F6": -0.62, "F7": -0.64, "F8": -0.83, "F9": -0.82, "F10": -0.62, "F11": -0.82, "F12": -0.83}, "mean_basin_volumes_Å3": {"Sr": 15.6, "P": 2.2, "Xe": 32.0, "F": 14.3}}, "ground_state": {"method": "r²SCAN+rVV10", "program": "our DFT code", "energy_above_hull_meV_per_atom": 0, "magnetic_order": "none"}, "notes_on_the_results": {"notes": ["The remaining notes are on the crystal's structure and ground state.", "The ground state's band edges weren't searched for again with spin–orbit coupling, so its gap with that may be too wide."]}, "run_times": {"this_property": ["Our DFT code, r²SCAN+rVV10 single point with Bader charges (48 atoms, 60 k-points): 56 s on 16 vCPUs (AMD EPYC)."]}}